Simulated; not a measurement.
{"formula": "SrAlSi5O2N7", "space_group": "P1", "property": "electronic permittivity and Born charges", "method": {"name": "HSE06 perturbation theory, with the ions held, on the structure from r²SCAN", "program": "dft", "known_error": "In our tests of HSE06 on 19 crystals without moments, the electronic permittivity was typically 2% from the measured one, and at worst 35% too low."}, "notes": ["The indices and the reflectance, at normal incidence, hold well below the gap and above the vibrations, and the polarisability is by Clausius and Mossotti's relation. A single permittivity is a mean over directions, and the single index and the reflectance follow from the mean electronic permittivity. The principal indices are listed lowest first, and the birefringence is their spread.", "Tensors have x along a and y in the plane of a and b, and a Born tensor is that of the atom at its site's listed position, with a row for each direction of the field. An element's sites are numbered in the structure's order.", "The structure's stability wasn't tested in HSE06.", "The remaining notes are on the crystal's structure and ground state.", "The gap in r²SCAN is typically 20 to 30% too narrow, by our tests."], "values": {"electronic_permittivity": 3.52, "refractive_index": 1.88, "principal_refractive_indices": [1.853, 1.881, 1.894], "birefringence": 0.041, "reflectance_below_the_gap": 0.093, "electronic_polarisability_Å3_per_formula_unit": 21.3, "electronic_permittivity_tensor": [[3.57, 0.01, -0.02], [0.01, 3.48, -0.06], [-0.02, -0.06, 3.51]], "born_charges_e": [{"site": "Sr", "mean": 2.57, "tensor": [[2.28, 0.01, -0.09], [0, 2.64, 0.01], [-0.09, 0.01, 2.79]]}, {"site": "Al", "mean": 2.7, "tensor": [[2.73, -0.08, 0.03], [-0.1, 2.46, 0.06], [0.01, 0.08, 2.92]]}, {"site": "Si1", "mean": 3.21, "tensor": [[3.4, 0.07, 0.03], [-0.03, 2.93, 0], [0.14, -0.15, 3.31]]}, {"site": "Si2", "mean": 3.23, "tensor": [[3.38, 0.01, 0.09], [0.07, 3.43, -0.23], [0.12, -0.22, 2.89]]}, {"site": "Si3", "mean": 3.18, "tensor": [[3.09, 0.16, 0.08], [0.19, 3.15, -0.11], [-0.08, 0.07, 3.3]]}, {"site": "Si4", "mean": 3.22, "tensor": [[3.18, -0.01, -0.07], [0, 3.28, 0.32], [-0.14, 0.13, 3.19]]}, {"site": "Si5", "mean": 3.24, "tensor": [[3.5, -0.12, -0.13], [-0.05, 3.23, -0.15], [-0.07, -0.05, 2.99]]}, {"site": "O1", "mean": -2.07, "tensor": [[-1.41, 0.11, -0.13], [0.15, -2.41, -0.6], [-0.18, -0.59, -2.39]]}, {"site": "O2", "mean": -2.15, "tensor": [[-1.64, 0.05, 0.04], [0.04, -2.57, -1.12], [0.03, -1.04, -2.24]]}, {"site": "N1", "mean": -2.44, "tensor": [[-2.85, 0.02, -0.07], [-0.06, -2.31, 0.8], [-0.03, 0.72, -2.15]]}, {"site": "N2", "mean": -2.45, "tensor": [[-1.83, -0.13, 0.14], [-0.18, -2.79, -0.71], [0.26, -0.65, -2.75]]}, {"site": "N3", "mean": -2.41, "tensor": [[-2.86, 0.15, -0.13], [0.17, -1.92, 0.46], [-0.13, 0.51, -2.47]]}, {"site": "N4", "mean": -2.44, "tensor": [[-2.84, -0.34, 0], [-0.37, -1.82, 0.25], [0.08, 0.23, -2.66]]}, {"site": "N5", "mean": -2.46, "tensor": [[-2.8, -0.19, -0.21], [-0.15, -2.89, 0.43], [-0.27, 0.35, -1.68]]}, {"site": "N6", "mean": -2.49, "tensor": [[-2.86, 0.18, 0.31], [0.16, -2.71, 0.41], [0.32, 0.37, -1.92]]}, {"site": "N7", "mean": -2.44, "tensor": [[-2.47, 0.11, 0.12], [0.14, -1.72, 0.17], [0.04, 0.24, -3.14]]}]}, "structure": {"cell": {"a": 4.897, "b": 6.782, "c": 6.814, "alpha": 74.94, "beta": 69.41, "gamma": 68.91}, "sites": [["Sr", "1a", 0, 0, 0], ["Al", "1a", 0.5637, 0.4952, 0.1316], ["Si", "1a", 0.065, 0.2982, 0.3182], ["Si", "1a", 0.2277, 0.8231, 0.4648], ["Si", "1a", 0.2449, 0.4329, 0.8385], ["Si", "1a", 0.5581, 0.1079, 0.518], ["Si", "1a", 0.7322, 0.624, 0.6439], ["O", "1a", 0.3531, 0.7394, 0.2334], ["O", "1a", 0.8157, 0.4651, 0.4758], ["N", "1a", 0.0548, 0.651, 0.6694], ["N", "1a", 0.3768, 0.193, 0.754], ["N", "1a", 0.4328, 0.2638, 0.3018], ["N", "1a", 0.5072, 0.5268, 0.8728], ["N", "1a", 0.5132, 0.8595, 0.5328], ["N", "1a", 0.958, 0.0652, 0.4276], ["N", "1a", 0.9814, 0.4039, 0.0828]], "relaxed_in": "r²SCAN", "starting_structure": "a calculated one from the Materials Project"}, "ground_state": {"method": "r²SCAN", "program": "dft", "energy_above_hull_meV_per_atom": 21, "magnetic_order": "none"}, "run_times": {"this_property": ["HSE06 single point (16 atoms, 18 k-points): 7 s on 16 vCPUs (AMD EPYC).", "HSE06 DFPT permittivity and Born charges with their ground state (16 atoms, 18 k-points, further k-points of its own for the field's response): 52 s on 16 vCPUs (AMD EPYC).", "Together these used 16 vCPU-minutes."]}}